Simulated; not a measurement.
{"formula": "Co2Ir3", "space_group": "R-3m", "property": "electric field gradients and quadrupole couplings", "method": {"name": "r²SCAN", "program": "dft", "known_error": "These runs use the DFT code's usual PAW data, as the ground state did."}, "notes": ["The gradients are for atoms at rest. Vzz is the tensor's principal value of largest size. A coupling is the size of eQVzz/h, for the isotope's tabulated quadrupole moment Q (Stone, IAEA, INDC(NDS)-0833, 2021). A site's number counts its element's sites in the structure's order.", "Spin–orbit coupling is left out, which can move the gradients at and beside Ir. In our tests it moved some heavy elements' by next to nothing, and Bi's in Bi₂Se₃ by over half.", "The gradients are those of the magnetic state, whose order, uneven filling of the orbitals or slight distortion can give a site a gradient or an asymmetry that the structure's symmetry forbids. Where it makes a site's atoms differ, the largest is given. An NQR line leaves out the hyperfine field of that order, which would split it.", "The remaining notes are on the crystal's structure and ground state.", "r²SCAN puts the magnetic metals Cr, Fe and Co too low in energy beside many of their compounds, so one that has been made can seem unstable, most of all where that element is among its competing phases.", "r²SCAN can give a metal moments that are too large, or that the real one lacks, and can choose the wrong order."], "caution": "Some of these results are doubtful; see the notes after them.", "values": {"sites": {"Co": {"Vzz_1e21_V_per_m2": -1.19, "asymmetry": 0.0, "isotope": "59Co", "quadrupole_coupling_size_MHz": 12.1, "highest_NQR_line_MHz": 2.59}, "Ir1": {"Vzz_1e21_V_per_m2": 8.42, "asymmetry": 0.0, "Vzz_axis": "along c", "isotope": "191Ir", "quadrupole_coupling_size_MHz": 166, "highest_NQR_line_MHz": 83.1}, "Ir2": {"Vzz_1e21_V_per_m2": 3.25, "asymmetry": 0.0, "Vzz_axis": "along c", "isotope": "191Ir", "quadrupole_coupling_size_MHz": 64.1, "highest_NQR_line_MHz": 32.0}}}, "structure": {"cell": {"a": 2.668, "c": 31.848}, "sites": [["Co", "6c", 0, 0, 0.3991], ["Ir", "3a", 0, 0, 0], ["Ir", "6c", 0, 0, 0.2027]], "relaxed_in": "r²SCAN", "starting_structure": "a calculated one from the Alexandria database"}, "ground_state": {"method": "r²SCAN", "program": "dft", "energy_above_hull_meV_per_atom": 39, "magnetic_order": "antiferromagnetic"}, "notes_on_the_results": {"notes": ["At Ir1, a coarser mesh of k-points changes the gradient by 10%.", "By Löwdin's projections in the DFT code, Ir1's d orbitals hold 7.98 electrons, and dxy + dx²−y² − (dxz + dyz)/2 − dz² is −0.17, with z along the axis of Vzz; Ir2's d orbitals hold 7.93 electrons, and dxy + dx²−y² − (dxz + dyz)/2 − dz² is −0.14, with z along the axis of Vzz. These counts move charge from anions to cations, so they compare only between sites with like neighbours, and to about 0.03 electron. A positive imbalance makes Vzz more positive, but uneven p orbitals, which aren't counted, often outweigh it.", "The gradient at Ir1 and Ir2 is less sure than the known error says.", "At Co, a coarser mesh of k-points may change the gradient by up to a quarter, or by 0.04 × 10²¹ V/m² where it is small."]}, "run_times": {"this_property": ["r²SCAN single point with electric field gradients (5 atoms, 6,534 k-points, spin-polarised): 1.9 min on 16 vCPUs (Intel Xeon).", "r²SCAN single point with electric field gradients on a coarser k-mesh as a check (5 atoms, 3,125 k-points, spin-polarised): 5.5 min on 4 vCPUs (Intel Xeon).", "r²SCAN single point (5 atoms, 1,568 k-points, spin-polarised): 1.7 min on 4 vCPUs (AMD EPYC).", "Together these used 60 vCPU-minutes."]}}